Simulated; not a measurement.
{"formula": "Ti2Ru", "space_group": "Cmcm", "property": "plasma frequency and Fermi velocity", "method": {"name": "r²SCAN", "program": "The DFT code and BoltzTraP2 26.3.1", "known_error": "In our tests on 28 metals, its plasma frequencies missed the measured ones by 13% in the median and were mostly too high, most of all in the magnets Fe and FeSn, at 1.7 and 2.6 times the measured."}, "notes": ["BoltzTraP2 interpolated the bands from 1008 irreducible k-points. The sums over the Fermi surface are at 300 K, without spin–orbit coupling. The plasma frequency is Drude's, unscreened. All electrons are taken to have one mean free path λ, which isn't calculated. Correlations that make electrons heavier are left out."], "structure": {"cell": {"a": 3.091, "b": 13.306, "c": 4.43}, "sites": [["Ti", "4c", 0, 0.08, 0.25], ["Ti", "4c", 0, 0.7637, 0.25], ["Ru", "4c", 0, 0.4191, 0.25]], "relaxed_in": "r²SCAN", "starting_structure": "a calculated one from the Open Quantum Materials Database"}, "values": {"plasma_frequency_eV": 4.01, "rms_fermi_velocity_1e5_m_per_s": 3.6, "resistivity_times_mean_free_path_1e-16_ohm_m2": 11.9, "lowest_plasma_frequency_eV": 3.61, "highest_plasma_frequency_eV": 4.43, "resistivity_times_mean_free_path_along_best_axis_1e-16_ohm_m2": 9.19, "resistivity_times_mean_free_path_along_worst_axis_1e-16_ohm_m2": 15.3}, "ground_state": {"method": "r²SCAN", "program": "dft", "energy_above_hull_meV_per_atom": 1, "magnetic_order": "none"}, "notes_on_the_results": {"notes": ["The plasma frequency is 4.43 eV along a, 3.93 along c and 3.61 along b, with a root mean square of 4.01. On their own k-mesh, these sums have 0.72 states per eV and atom at the Fermi level.", "The resistivity times λ is 9.19 × 10⁻¹⁶ Ω m² along a, 12.9 along c and 15.3 along b, with a harmonic mean of 11.9."]}, "run_times": {"this_property": ["r²SCAN single point with band energies, 3 runs (6 atoms, 560 k-points): from 14 s (bands at 156 k-points) to 21 s (bands at 320 k-points) on 4 vCPUs (AMD EPYC), summing to 53 s.", "r²SCAN single point with band energies, 2 runs (6 atoms, 560 k-points): 8 s (bands at 375 k-points) and 14 s (bands at 1,008 k-points) on 16 vCPUs (AMD EPYC).", "BoltzTraP2, band interpolation and Boltzmann transport, 3 runs (6 atoms): from 4 s (5 bands, 156 irreducible k-points) to 8 s (6 bands, 1,008 irreducible k-points) on 4 vCPUs (AMD EPYC), summing to 17 s.", "Together these used 11 vCPU-minutes."]}}